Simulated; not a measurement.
{"formula": "U2SiO8·2H2O", "space_group": "Fddd", "property": "Bader charges", "method": {"name": "r²SCAN, with Bader's analysis of the density", "program": "our DFT code", "known_error": "In our tests on over 100 crystals, our DFT code's and VASP's mean charges of an element differed by 0.01 e in the median, and by about 0.3 e at most, in perchlorates, where our DFT code's match a calculation with all the electrons."}, "notes": ["Sites are numbered by element in the order of the structure's list, and are given only where an element's atoms differ by 0.05 e or more.", "A Bader charge is not an oxidation state: in a salt it's usually smaller, and in an alloy it also counts how the atoms share the space.", "Our own script averages the atoms' charges, and gives any maximum of the density on a bond between two like atoms of a non-metal or metalloid to those atoms.", "The values leave out spin–orbit coupling.", "The remaining notes are on the crystal's structure and ground state.", "Where empty 5f levels set the gap, that in r²SCAN can be far narrower than a hybrid functional's, and we haven't tested it against measurement.", "With spin–orbit coupling a gap in r²SCAN is usually too narrow, so it needn't be nearer the real one than the gap without."], "values": {"mean_charges_e": {"U": 3.1, "H": 0.65, "Si": 3.31, "O": -1.21}, "charges_of_unlike_sites_e": {"O1": -1.24, "O2": -1.47, "O3": -0.94}, "mean_basin_volumes_Å3": {"U": 14.4, "H": 2.0, "Si": 2.9, "O": 16.5}}, "structure": {"origin_choice": 2, "cell": {"a": 8.092, "b": 11.398, "c": 18.774}, "sites": [["U", "16g", 0.125, 0.125, 0.2938], ["H", "32h", 0.0365, 0.0935, 0.4505], ["Si", "8a", 0.125, 0.125, 0.125], ["O", "16g", 0.125, 0.125, 0.4212], ["O", "32h", 0.023, 0.0443, 0.0682], ["O", "32h", 0.0629, 0.2915, 0.5447]], "relaxed_in": "r²SCAN", "starting_structure": "a measured one from the Crystallography Open Database"}, "ground_state": {"method": "r²SCAN", "program": "our DFT code", "energy_above_hull_meV_per_atom": 4, "magnetic_order": "none"}, "notes_on_the_results": {"notes": ["The basins leave out 5% of the cell, where the density is under 0.001 electrons per bohr³."]}, "run_times": {"this_property": ["Our DFT code, r²SCAN single point with Bader charges (34 atoms, 96 k-points): 21 s on 16 vCPUs (AMD EPYC)."]}}